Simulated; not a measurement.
{"fragment": "Ir(acac)(CO)2", "formula": "IrC7H7O4", "covered_by": "B*, 37 in the cell, or 23.0 a nm²", "abbreviations": {"acac": "acetylacetonate, C5H7O2"}, "face": "Ir(111)", "about": "Part of a network of reactions for the thermal atomic layer deposition of Ir on itself. The slab was cut from the crystal at rev-vdW-DF2's lattice (a = 3.859 Å), and is 11.1 Å thick, with its lowest 67% of atoms held. In rev-vdW-DF2's tests of this slab with Cl, CO and an adatom, a finer k-mesh than the energies' moved an energy of adsorption by up to 0.02 eV (1.0%), a wider cell (where the site was the same) by 0.05 eV (2.3%), and more held layers by 0.06 eV (2.9%), where the percentages are of those energies' mean size.", "method": "Plane-wave PAW DFT in our DFT code. rev-vdW-DF2 made the structures and vibrations, from starts that learned potentials proposed, and r²SCAN+rVV10, optB88-vdW and RPBE are single points on those structures. optB88-vdW is close kin to rev-vdW-DF2, so their agreement shows little. RPBE has no dispersion, so it binds large fragments too weakly, to the slab and to each other. A star marks what is adsorbed. Energies are electronic, with no zero-point energy unless they say so. PET-MAD ran with D3 dispersion. The slab is Ir150, with its lowest 100 atoms held, in a cell of 1.61 nm² by 32.5 Å, with a dipole correction. Its k-mesh is 2×2 shifted for structures and 3×3 shifted for energies, which are extrapolated from a Gaussian smearing of 0.2 eV. Each energy had a search for lower electronic states. rev-vdW-DF2's also tested for a magnet, and the other methods have spin only where it found one. In a bond or a structure the slab's atoms are marked (s) and the layer's (l), and z is from the slab's highest atom under the layer alone. Atoms count as bonded within 1.22 times the sum of their covalent radii plus 0.1 Å, and hollows of different stacking aren't told apart. Wavenumbers are with the slab held still, so by the reduced mass the stretch of a bond to one of its atoms is too low, by up to about half where that atom is much the lighter. The layer is held still too, so the stretch of a heavy atom's bond to one of its light atoms can be several times too low. The layer serves as the surface. Its atoms stay near their places in the lowest arrangement found in which all touch the slab, and none of the slab's moves by over about 1.8 Å. Each energy is taken against that layer alone. Whatever the equation names is added to the whole layer. Whether such a layer would form, or last at a process's temperature, isn't tested here.", "the_layer_alone_in_rev-vdW-DF2": {"copies_by_their_bonds": {"B to 2 Ir": 13, "B to 3 Ir": 13, "B to 1 Ir": 10, "no bond to the slab": 1}, "contacts_of_bonding_length_between_copies": {"B–B": 57}}, "known_errors": ["Against 9 binding energies of H, O and small molecules on Ru, Rh and Ir, derived from measurements, the mean absolute error was 0.33 eV (29% of the mean size) in rev-vdW-DF2, 0.49 (43%) in r²SCAN+rVV10, 0.33 (29%) in optB88-vdW and 0.29 (25%) in RPBE. In rev-vdW-DF2, all of them were too strong. RPBE's error is mostly that of NH₃ and two alkanes, which it binds too weakly or not at all. In rev-vdW-DF2, 7 differences between them of over 0.2 eV (0.61 on average) were 25% off, and 100% had the right sign. So rev-vdW-DF2 missed our pass mark (0.2 eV and 25%, with differences under 50% off and 85% right in sign). Trends between faces are barely tested. No measured case had a halogen, a precursor or a large ligand, or was on Mo or a compound.", "In all 26 whole reactions that were checked against tabulated enthalpies (of metal halides, carbonyls and RuO₄), all four methods put the way from the gaseous precursor to the film too far uphill, by a mean 1.6 to 1.9 eV a molecule (47% to 57% of the mean size). Their spread doesn't show this error, and how it's shared among the steps is unknown.", "That check is of clean faces. Among spectators only two values were checked, water's binding among O on Ru and CO's barrier to burning among O on Rh (with 0.44 of a layer, against the measured 0.5), and the mean absolute error was 0.18 eV (20% of the mean size) in rev-vdW-DF2, 0.33 (37%) in r²SCAN+rVV10, 0.18 (21%) in optB88-vdW and 0.27 (30%) in RPBE. These are too few for a pass.", "A lower arrangement may exist. A fragment that is no step's reactant has seldom had such a start.", "Of 161 random states and tops on covered faces, a search twice as long from another seed found one lower by over 0.1 eV for 29 (18%), by 1.12 eV at most, and only a higher one for 25. It found one for 1 of the 2 that had none.", "In 14 random cases with no spin in the narrower cells, VASP's r²SCAN+rVV10 gave the saddles' heights over their two ends within 0.008 eV of this program's on average (1.0% of their mean size), and 0.04 eV at worst."], "search": "The learned potential PET-MAD relaxed 112 starts, and then 96 changes to the lowest. The starts brought the free molecule down onto the layer, and as that could bond its centre to the surface, 72 more were docked. Another learned potential relaxed the lowest again, with more starts. DFT relaxed 4 of the proposed structures. The given state is from one that was taken from the path of a step.", "reaction": "Ir(acac)(CO)2(g) → Ir(acac)(CO)2*", "its_energy_eV": {"covered": {"rev-vdW-DF2": -2.64, "r²SCAN+rVV10": -2.83, "optB88-vdW": -2.55, "RPBE": -0.58, "range": "2.25 eV, 105% of their mean size (0.28 eV without RPBE)", "signs": "agree"}, "clean": {"rev-vdW-DF2": -2.99, "r²SCAN+rVV10": -3.57, "optB88-vdW": -3.0, "RPBE": -0.96}}, "rise_from_the_clean_face_eV": {"rev-vdW-DF2": 0.35, "r²SCAN+rVV10": 0.74, "optB88-vdW": 0.45, "RPBE": 0.39, "range": "0.39 eV, 81% of their mean size (0.39 eV without RPBE)", "signs": "agree"}, "in_rev-vdW-DF2": {"bonded": "Ir to 3 B; C to 1 B; O to 1 B", "bonded_on_the_clean_face": "Ir to 3 Ir; C to 1 Ir (×2)", "bonds_to_the_slab_Å": {"Ir1–B(l)": [2.22, 2.25, 2.44], "C8–B(l)": [1.62], "O15–B(l)": [1.4]}, "own_bonds_Å": {"C2–C6": 1.49, "Ir1–O7": 2.24, "C6–O7": 1.26, "C6–C8": 1.47, "Ir1–C10": 2.21, "C8–C10": 1.56, "C10–C11": 1.52, "C10–O15": 1.41, "Ir1–C16": 1.89, "C16–O17": 1.15, "Ir1–C18": 1.97, "C18–O19": 1.15}, "bader_charge_e": -1.03, "bader_charges_e": {"Ir1": 0.57, "C2": 0.0, "C6": 0.82, "O7": -1.07, "C8": -0.48, "C10": 0.36, "C11": 0.03, "O15": -1.31, "C16": 1.0, "O17": -1.09, "C18": 1.01, "O19": -1.09}, "work_function_eV": {"the_layer_alone": 5.33, "with_it": 4.47}, "structure_Å": "Ir1 0.00 0.00 3.41; C2 -0.33 3.94 5.37; H3 -1.25 3.78 5.94; H4 -0.53 4.65 4.55; H5 0.45 4.38 5.99; C6 0.13 2.66 4.74; O7 -0.65 1.67 4.76; C8 1.43 2.59 4.06; H9 2.19 3.15 4.63; C10 1.87 1.11 3.83; C11 2.63 0.59 5.03; H12 3.06 -0.40 4.82; H13 1.99 0.52 5.92; H14 3.47 1.27 5.25; O15 2.77 1.08 2.74; C16 0.73 -1.39 4.46; O17 1.08 -2.35 4.99; C18 -1.78 -0.83 3.58; O19 -2.75 -1.25 4.01; B(l) -1.31 1.42 1.93; B(l) 0.76 -1.15 1.68; B(l) 0.01 0.51 1.23; B(l) 1.37 3.16 2.55; B(l) 2.58 1.95 1.66"}, "run_times": ["a search for a fragment's layers with the learned potential PET-MAD (188 atoms): 7,810 s on 16 vCPUs (Intel Xeon).", "anneals by molecular dynamics, and relaxations with a learned potential, and not DFT (187 atoms): 65 s on one shared H100.", "relaxations with a learned potential, and not DFT, 2 runs (187 to 206 atoms): 2 to 60 s each on one shared H100.", "rev-vdW-DF2 relaxation of a slab in our DFT code, 9 runs (187 to 206 atoms): 342 to 3,235 s each on 16 vCPUs (AMD EPYC, Intel Xeon).", "a run of our DFT code that needed more memory, 2 runs (187 atoms): 269 to 384 s each on 16 vCPUs (AMD EPYC).", "rev-vdW-DF2 single point on a slab in our DFT code, with a search for lower electronic states, 2 runs (187 atoms): 719 to 2,586 s each on 32 vCPUs (AMD EPYC, Intel Xeon).", "a search for a fragment's poses with the learned potential PET-MAD (206 atoms): 3,382 s on 16 vCPUs (Intel Xeon).", "r²SCAN+rVV10 single point on a slab in our DFT code, with a search for lower electronic states (187 atoms): 989 s on 16 vCPUs (AMD EPYC).", "optB88-vdW single point on a slab in our DFT code, with a search for lower electronic states (187 atoms): 411 s on 16 vCPUs (AMD EPYC).", "RPBE single point on a slab in our DFT code, with a search for lower electronic states (187 atoms): 349 s on 16 vCPUs (AMD EPYC).", "rev-vdW-DF2 single point on a slab in our DFT code, with a search for lower electronic states (187 atoms): 112 s on 16 vCPUs (AMD EPYC).", "a run of our DFT code that needed more memory (206 atoms): 1,005 s on 32 vCPUs (AMD EPYC).", "rev-vdW-DF2 single point on a slab in our DFT code, with a search for lower electronic states (206 atoms): 1,167 s on 60 vCPUs (AMD EPYC).", "rev-vdW-DF2 force constants of an adsorbate by finite differences in our DFT code, 4 runs (206 atoms): 2,376 to 3,704 s each on 16 vCPUs (AMD EPYC, Intel Xeon).", "r²SCAN+rVV10 single point on a slab in our DFT code, with a search for lower electronic states (206 atoms): 452 s on 32 vCPUs (AMD EPYC).", "optB88-vdW single point on a slab in our DFT code, with a search for lower electronic states (206 atoms): 157 s on 32 vCPUs (AMD EPYC).", "RPBE single point on a slab in our DFT code, with a search for lower electronic states (206 atoms): 166 s on 32 vCPUs (AMD EPYC)."]}